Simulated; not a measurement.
{"formula": "Mg3(BO3)F3", "space_group": "P6_3/m", "property": "point defect", "of": {"defect": "O vacancy"}, "method": {"name": "r²SCAN supercell at one k-point, searched from several starting structures in PBEsol, corrected for its size, and set against HSE06's band edges", "program": "VASP 6.6.1, with our DFT code for the band edges and the permittivity, and pydefect 0.10.1 for the correction", "known_error": "Seven anion vacancies' levels were 0.6 eV from measured ones on average; formation energies were 0.5 eV off for Schottky and Frenkel pairs, nearly all in halides, and a like calculation of neutral oxygen vacancies was 0.8 eV off."}, "notes": ["Charges from +2 to −2 were calculated, in a supercell of 120 atoms whose images lie 10.8 Å apart. There, at one mean-value k-point, away from Γ, VASP relaxed nine defect structures with PBEsol, and then, with r²SCAN, the best at each charge that the defect held. A relaxation stops, often at its first step in the second functional, once it is predicted to gain under 4 meV more in the first or 8 meV in the second, and that gain is counted. One that runs out of steps may have up to 50 meV left. The size correction (after Kumagai and Oba) uses a static permittivity of 5.3 to 5.6 by axis.", "The remaining notes are on the crystal's structure and ground state.", "The gap in r²SCAN is typically 20 to 30% too narrow, by our tests."], "caution": "Some of these results are doubtful; see the notes after them.", "structure": {"cell": {"a": 8.806, "c": 3.088}, "sites": [["Mg", "6h", 0.367, 0.0299, 0.25], ["B", "2c", "1/3", "2/3", 0.25], ["O", "6h", 0.1545, 0.6042, 0.25], ["F", "6h", 0.3, 0.2101, 0.25]], "relaxed_in": "r²SCAN", "starting_structure": "a calculated one from the Materials Project"}, "values": {"host_band_gap_eV": 7.59, "stable_charges": [2, 1, 0, -1, -2], "further_charges_may_be_stable": true, "transition_levels": [{"charges": "+2/+1", "above_valence_band_eV": 3.39, "below_conduction_band_eV": 4.2}, {"charges": "+1/0", "above_valence_band_eV": 3.95, "below_conduction_band_eV": 3.64}, {"charges": "0/-1", "above_valence_band_eV": 6.94, "below_conduction_band_eV": 0.65}, {"charges": "-1/-2", "above_valence_band_eV": 7.02, "below_conduction_band_eV": 0.57}], "formation_energy_with_fermi_level_at_valence_band_top_eV": {"+2": -4.86, "+1": -1.47, "0": 2.48, "-1": 9.42, "-2": 16.44}, "formation_energy_with_fermi_level_in_mid_gap_eV": 2.32, "growth_for_these_energies": {"favours_the_defect": "most", "chemical_potentials_from_elements_at_0_K_eV": {"O": -4.78}, "in_equilibrium_with": ["solid MgF₂ from the Materials Project", "solid B₆O from the Materials Project", "solid MgO from the Materials Project"]}, "opposite_growth": {"chemical_potentials_from_elements_at_0_K_eV": {"O": -1.1}, "in_equilibrium_with": ["O₂ gas at 1000 K and 1 bar"], "adds_to_formation_energy_eV": 3.68}, "unpaired_electrons": {"+2": 0, "+1": 1, "0": 0, "-1": 1, "-2": 0}, "capture_of_a_carrier": {"charge_before": 0, "captures": "hole", "zero_phonon_line_eV": 3.95, "relaxation_energy_eV": 1.87, "mean_phonon_energy_meV": 85, "huang_rhys_factor": 21.9, "classical_barrier_to_nonradiative_capture_eV": 0.58, "emission_peak_if_radiative_eV": 2.08, "emission_width_at_300_K_eV": 0.98}}, "ground_state": {"method": "r²SCAN", "program": "our DFT code", "energy_above_hull_meV_per_atom": 0, "magnetic_order": "none"}, "notes_on_the_results": {"notes": ["Aligned by the mean electrostatic potential, HSE06's valence-band top lies 0.94 eV below r²SCAN's, and its conduction-band bottom 0.24 eV above r²SCAN's, whose gap is 6.41 eV with the supercell's settings. Unless it is said below, a deep level stays put while those edges move, so its depth changes by that edge's shift.", "At a charge of +2, its nearest B (at first 1.38 Å away) moves about 0.65 Å outwards. At a charge of +1, with one unpaired electron and 47% of the atoms' spin on one B, its nearest B (at first 1.38 Å away) moves about 0.1 Å outwards. At a charge of 0, its nearest B (at first 1.38 Å away) moves about 0.15 Å inwards. At a charge of −1, with one unpaired electron and 68% of the atoms' spin on two B, two O and three Mg, its nearest B (at first 1.38 Å away) moves about 0.3 Å outwards. At a charge of −2, its nearest B (at first 1.38 Å away) moves about 0.15 Å outwards.", "At a charge of 0 the defect can capture a hole from the valence-band top, which frees 3.95 eV. The atoms then move, by 2.5 amu^½ Å in mass-weighted distance, and give 1.87 eV to phonons, so the emission peaks at 2.08 eV. Of that relaxation, 0.48 eV is the correction for the cell's size, mostly for the ions' polarisation beyond it. The motion and its forces are only those within the cell. By the forces that set off that motion, the phonons' mean energy is 85 meV, and so the Huang–Rhys factor is 22. That makes the band 0.94 eV wide at half its height in the cold, and 0.98 eV at 300 K. The two states' parabolas cross 0.58 eV up, which is the classical barrier to capture without light. Any error in HSE06's gap passes into these energies. Stiff modes rule the phonons' mean energy, so the Huang–Rhys factor is a lower bound. The hole is taken from its band's edge, though by this method it first traps itself in this crystal, by 1.33 eV, which would lower the zero-phonon line by as much. In our tests in GaN, this method's emission peaks were 0.15 to 0.9 eV too low.", "With the Fermi level at the valence-band top, F on O's site and a distant vacancy of F together cost 1.0 eV less, so there this vacancy may turn into such a pair.", "F₂ and O₂ are taken as no richer than at 1000 K and 1 bar, and all else is at 0 K. With the Fermi level less than 2.43 eV above the valence-band top its energy is below zero, so it would form until it had pushed the Fermi level back.", "By this method, the last electron at a charge of −1 and −2 is bound hardly more deeply, if at all, than one that traps itself in the perfect crystal, which gains 1.31 eV with its self-interaction avoided. So it may belong or pass to the host, and those charges may not be stable. The charge −1 is stable by only 0.04 eV, which is within this method's error, so it may not be stable at all. HSE06 often makes so wide a gap too narrow, by a few tenths of an eV or, in the widest, by over 2 eV, so levels may lie further from one edge or both than is given, and one just inside the true gap may be missed. The edges' error also passes into the formation energies of charged states, and of those with a shallow or localised carrier."]}, "run_times": {"this_property": ["Our DFT code, r²SCAN single point (20 atoms, 72 k-points): 12 s on 4 vCPUs (Intel Xeon).", "Our DFT code, HSE06 single point with band energies (20 atoms, 54 k-points, bands at 1 k-point): 32 s on 16 vCPUs (AMD EPYC).", "Our DFT code, r²SCAN single point with band energies (20 atoms, 160 k-points, bands at 4 k-points): 13 s on 4 vCPUs (Intel Xeon).", "Our DFT code, r²SCAN DFPT Γ-point phonons, permittivity and Born charges with their ground state (20 atoms, 72 k-points, further k-points of its own for the field's response): 29 s on 16 vCPUs (AMD EPYC).", "pydefect, finite-size charge corrections, 14 runs: 2 to 7 s each on 4 vCPUs, summing to 51 s.", "Its runs, timed or not, include those on the perfect crystal, and any on an element, but not those behind its hull of competing phases."]}}